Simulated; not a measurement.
{"formula": "CaLa2Sn", "space_group": "P4/mmm", "property": "plasma frequency and Fermi velocity", "method": {"name": "r²SCAN", "program": "Our DFT code and BoltzTraP2 26.3.1", "known_error": "In our tests on 28 metals, its plasma frequencies missed the measured ones by 13% in the median and were mostly too high, most of all in the magnets Fe and FeSn, at 1.7 and 2.6 times the measured."}, "notes": ["BoltzTraP2 interpolated the bands from 164 irreducible k-points. The sums over the Fermi surface are at 300 K, without spin–orbit coupling. The plasma frequency is Drude's, unscreened. All electrons are taken to have one mean free path λ, which isn't calculated. Correlations that make electrons heavier are left out."], "structure": {"cell": {"a": 5.018, "c": 5.102}, "sites": [["Ca", "1a", 0, 0, 0], ["La", "2e", 0, 0.5, 0.5], ["Sn", "1c", 0.5, 0.5, 0]], "relaxed_in": "r²SCAN", "starting_structure": "a calculated one from the Alexandria database"}, "values": {"plasma_frequency_eV": 3.48, "rms_fermi_velocity_1e5_m_per_s": 3.83, "resistivity_times_mean_free_path_1e-16_ohm_m2": 16.6, "lowest_plasma_frequency_eV": 2.69, "highest_plasma_frequency_eV": 3.82, "resistivity_times_mean_free_path_along_best_axis_1e-16_ohm_m2": 14.1, "resistivity_times_mean_free_path_along_worst_axis_1e-16_ohm_m2": 26.2}, "ground_state": {"method": "r²SCAN", "program": "our DFT code", "energy_above_hull_meV_per_atom": 82, "magnetic_order": "none"}, "repeats": [{"of": "a sum over the Fermi surface", "report": ["Fermi surface at 300 K, on the structure that our DFT code relaxed, by BoltzTraP2 on VASP's bands in r²SCAN without spin–orbit coupling.", "The plasma frequency is 3.87 eV in the ab plane and 2.74 along c, with a root mean square of 3.54. The root-mean-square velocity is 3.91 × 10⁵ m/s. On its own k-mesh and at 300 K, this sum has 1.00 states per eV and atom at the Fermi level.", "With one mean free path for all electrons, the resistivity times that path is 13.8 × 10⁻¹⁶ Ω m² in the ab plane and 26.2 along c, with a harmonic mean of 16.4.", "Each run chooses its own uniform k-mesh, which here has 4,212 points, so part of any difference from another run may be the mesh's."], "run_times": {"this_calculation": ["BoltzTraP2, band interpolation and Boltzmann transport, 3 runs (4 atoms, 6 bands): from 4 s (70 irreducible k-points) to 5 s (385 irreducible k-points) on 4 vCPUs (AMD EPYC), summing to 14 s."]}}], "notes_on_the_results": {"notes": ["The plasma frequency is 3.82 eV in the ab plane and 2.69 along c, with a root mean square of 3.48. On their own k-mesh, these sums have 1.01 states per eV and atom at the Fermi level.", "The resistivity times λ is 14.1 × 10⁻¹⁶ Ω m² in the ab plane and 26.2 along c, with a harmonic mean of 16.6."]}, "run_times": {"this_property": ["Our DFT code, r²SCAN single point with band energies, 3 runs (4 atoms, 320 k-points): from 9 s (bands at 164 k-points) to 15 s (bands at 320 k-points) on 4 vCPUs (AMD EPYC), summing to 36 s.", "BoltzTraP2, band interpolation and Boltzmann transport, 2 runs (4 atoms, 6 bands): 5 s (70 irreducible k-points) and 5 s (164 irreducible k-points) on 4 vCPUs (AMD EPYC).", "Together these used 3.1 vCPU-minutes."]}}